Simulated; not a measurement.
{"formula": "SrVP", "space_group": "P4/nmm", "property": "magnetic moments under pressure", "method": {"name": "r²SCAN+rVV10, from cells of slightly less and more volume with the shape and atoms relaxed, at 0 K", "program": "dft", "known_error": "In our tests of r²SCAN on three strongly magnetic metals, the net moment's fall with pressure was within 12% of the measured one in two of them, but three times too small in YFe₂, and in 29 crystals whose d ln m/d ln V was 1 or more, another meta-GGA found no magnetic order in half, and typically differed by a factor of two in the rest."}, "notes": ["Its molecules, chains or layers are only weakly bound to one another, so the modulus, and any slope per GPa, is rough."], "caution": "The crystal's structure or ground state is in some doubt; see the notes after the results.", "values": {"log_moment_slope_with_log_volume": 2.2, "hydrostatic_bulk_modulus_GPa": 38.2}, "structure": {"origin_choice": 2, "cell": {"a": 3.79, "c": 9.915}, "sites": [["Sr", "2c", 0.25, 0.25, 0.3045], ["V", "2a", 0.75, 0.25, 0], ["P", "2c", 0.25, 0.25, 0.8454]], "relaxed_in": "r²SCAN+rVV10", "starting_structure": "a calculated one from the Alexandria database"}, "ground_state": {"method": "r²SCAN+rVV10", "program": "dft", "energy_above_hull_meV_per_atom": 103, "magnetic_order": "antiferromagnetic"}, "notes_on_the_results": {"notes": ["With 2% less and more volume (steps of 0.02 in ln V), and the shape and atoms relaxed, in the same magnetic order, the pressure changes by +0.81 and −0.72 GPa, which is a bulk modulus of 38.2 GPa. Each 1% of volume changes a by 0.24% and c by 0.52%.", "The integral of the spin density's size, which is 0.46 μB per atom, changes by −4.42% when squeezed and by +4.37% when stretched, so d ln m/d ln V is 2.20.", "The remaining notes are on the crystal's structure and ground state.", "Only some starts reach its moments, and DFT often gives such a metal moments that the real one lacks, so this one's may not be real."]}, "run_times": {"this_property": ["r²SCAN+rVV10 relaxation in a fixed cell, 5 runs (6 atoms, 600 k-points, spin-polarised): from 13 s (1 step) to 31 s (2 steps) on 16 vCPUs (Intel Xeon), summing to 2.2 min."]}}